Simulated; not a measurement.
{"film": "amorphous In–Ga–Zn oxide (In:Ga:Zn = 5:1:6)", "defect": "one added H", "method": "Plane-wave PAW DFT in VASP 6.6.1, with the potentials In_d, Ga_d_GW, Zn, O and H, at 450 eV, in a periodic amorphous cell of about 72 metal atoms, made self-consistent at the one k-point (¼, ¼, ¼). Each run begins with a rough one in PBEsol, which in a charged cell gives a BRMIX warning, as it starts from neutral atoms. Every run is a single point at a structure that r²SCAN relaxed in our DFT code, in a cell that a learned potential had quenched. A defect's structure is a minimum from a search about one site. It needn't be the lowest there, nor its charge the stable one. The cell has one defect for about 100 O, and a uniform background cancels any charge. Its O are matched to the perfect film's by the least movement, which also names any vacant site, and a distance from the defect is from the nearest of that site and its H. The O K edge is the absorption of X-rays by one O's 1s electron, in the dipole approximation, as the mean of three polarisations. The cell is made self-consistent, without spin, with a whole 1s electron or half of one taken from that O and from the cell, in the meta-GGA r²SCAN or LAK. With that density held, the empty levels are found at four special k-points. A line's energy is its level, plus the cost in total energy of the whole hole in the same functional, plus one constant for each method, which puts crystalline ZnO's highest peak at 537.6 eV, the median of seven published spectra, which span 1.1 eV. Lines are Gaussians, 1 eV wide at half height, and there are no vibrations or excitations of a second electron. Everything is for 528 to 548 eV. The edge is where the cross-section first reaches 0.25 Mb, the mean energy is weighted by it, and a peak is a maximum that stands out by 3% of the highest. An initial-state shift is the depth of r²SCAN's 1s level with no hole, less the mean in the perfect cell. For that, the levels of the half of the atoms that lie furthest from the defect are aligned with the perfect cell's. The O is the hydroxyl's, or at a vacancy the one within 4 Å whose level the vacancy changes most, up or down. It's compared with the O at the same site of the perfect film. A film's spectrum would be the mean over all its O. The initial-state shifts aren't corrected for the charged defect's periodic images or background. In, Ga and Zn count as bonded to O within 2.65, 2.35 and 2.5 Å, and to H within 2.45, 2.2 and 2.25, and H to O within 1.3.", "film's_making": "The film is modelled by 7 cubic, periodic and stoichiometric cells of 162 atoms, with no surface and no hydrogen of their own. A learned potential cooled each from a melt, at 10 K/ps from 1,900 to 700 K, at no pressure. 1 more of this film's cells was dropped for beginning to crystallise. r²SCAN relaxed the cells to zero pressure, though a cube keeps a shear stress of about 1 GPa, and aged them: it put a vacancy (neutral, and +2) or a proton at each O, or a hydride beside each metal atom, relaxed, undid that and relaxed again, and kept any form that was over 0.04 eV lower with no O–O or metal–metal bond. A wider search can still find lower ones. A sputtered or ALD film isn't made so, and its structure may differ.", "known_errors": "At three sites in r²SCAN with a whole hole, a 3×3×3 mesh in place of the four k-points changed the cross-section by 1% on average, and moved the edge and peaks by at most 0.1 eV, though a faint peak can come or go. No larger cell was tried, and no second code has repeated a spectrum.", "lab_check": "Six measured peaks of crystalline β-Ga₂O₃, In₂O₃ and Mg(OH)₂ were compared with our nearest ones. On the scale that we had fixed beforehand, from the highest peaks of ZnO and MgO, r²SCAN's with a whole hole were 1.0 eV off on average, or 30% of the peaks' spacing, which misses our bar of 15%. That matched different peaks of MgO, so after seeing the spectra we set the scale here on ZnO alone. On it the miss is 0.5 eV (15%) with a whole hole in either functional, which is no fresh test. Half a hole does as well on the oxides, but gives no separate first peak in the hydroxide. The heights weren't checked, and we found no measured spectrum of a film like these or of a defect.", "series": "O K edges: added H atoms in amorphous In–Ga–Zn oxide (In:Ga:Zn = 5:1:6)", "cell": {"name": "cell 2, site 109", "atoms_with_no_defect": "In30 Ga6 Zn36 O90", "side_Å": 12.76, "film's_density_g/cm³": 6.14}, "charge": "+1", "hydrogen_is": "a hydroxyl", "atoms_within_4_Å_of_the_defect_or_described_below,_by_their_numbers_in_this_cell,_xyz_in_Å": "H 162: 0.00 0.00 0.00; O 74: 0.88 -0.35 0.24; O 90: -1.92 -0.99 -1.01; Zn 46: 1.28 -1.47 -1.51; Zn 68: 2.08 1.37 0.86; In 17: 0.62 -1.54 2.10; O 102: -1.33 -2.15 1.41; O 109: 1.82 2.09 -1.00; In 20: -2.80 -0.62 0.89; O 89: 0.62 -0.45 -2.95; O 128: -0.22 0.05 3.10; Zn 42: 0.93 1.46 -2.80; In 23: -1.27 -2.98 -0.59; Zn 48: -1.35 -0.70 -2.93; O 86: -3.05 1.45 0.20; O 140: -0.28 3.46 0.33; O 139: 3.09 -1.75 -1.11; O 72: 2.65 -1.12 2.37; Zn 57: 0.53 1.84 3.21; Zn 49: -3.14 1.29 -1.77; O 103: 0.47 -3.36 -1.90; Ga 31: 0.75 3.66 -1.11; Zn 66: 3.64 -1.26 0.72; Zn 67: -2.20 3.31 0.01", "O": "atom 74", "is": "a hydroxyl's O", "neighbours_(and_how_many_O_each_metal_has)": "Zn at 2.12 Å (4 O), Zn at 2.18 Å (4 O), In at 2.22 Å (5 O); H at 0.972 Å", "from_the_defect_Å": 0.97, "in_the_perfect_film": "Zn at 1.97 Å (4 O), Zn at 1.97 Å (4 O), In at 2.08 Å (5 O), Zn at 2.19 Å (5 O)", "moved_from_there_Å": 0.49, "initial-state_shift_in_r²SCAN_eV": 1.24, "of_which_the_change_from_the_perfect_film_eV": 1.27, "absorption_in_the_perfect_film": {"cross-section_in_Mb_at_every_0.5_eV_from_528_eV": {"r²SCAN, whole hole": "0.00 0.00 0.00 0.00 0.01 0.03 0.08 0.21 0.42 0.66 0.83 0.76 0.66 0.69 0.73 0.73 0.73 0.75 0.82 0.87 0.84 0.82 0.72 0.56 0.48 0.46 0.45 0.48 0.52 0.51 0.47 0.43 0.40 0.34 0.31 0.33 0.36 0.34 0.31 0.32 0.34", "r²SCAN, half a hole": "0.00 0.00 0.00 0.01 0.03 0.07 0.15 0.28 0.44 0.65 0.78 0.73 0.72 0.77 0.78 0.76 0.74 0.77 0.95 1.02 1.06 1.06 0.90 0.72 0.63 0.58 0.59 0.63 0.63 0.60 0.58 0.56 0.48 0.40 0.40 0.43 0.41 0.37 0.37 0.39 0.38", "LAK, whole hole": "0.00 0.00 0.00 0.00 0.01 0.03 0.10 0.25 0.48 0.71 0.83 0.70 0.62 0.66 0.70 0.70 0.69 0.71 0.79 0.85 0.82 0.79 0.68 0.52 0.45 0.43 0.43 0.47 0.51 0.50 0.47 0.43 0.38 0.32 0.30 0.32 0.35 0.32 0.30 0.32 0.33"}, "peaks_in_eV_(and_Mb)": {"r²SCAN, whole hole": "533.1 (0.83), 537.5 (0.87), 542.1 (0.52), 546.0 (0.36)", "r²SCAN, half a hole": "533.0 (0.78), 534.8 (0.78), 538.3 (1.08), 541.7 (0.64), 545.6 (0.43)", "LAK, whole hole": "532.9 (0.83), 537.4 (0.86), 542.1 (0.51), 546.0 (0.35)"}, "edge_eV": {"r²SCAN, whole hole": 531.62, "r²SCAN, half a hole": 531.4, "LAK, whole hole": 531.51}, "mean_energy_eV": {"r²SCAN, whole hole": 538.54, "r²SCAN, half a hole": 538.76, "LAK, whole hole": 538.47}}, "absorption_with_the_defect": {"cross-section_in_Mb_at_every_0.5_eV_from_528_eV": {"r²SCAN, whole hole": "0.00 0.00 0.00 0.00 0.00 0.00 0.00 0.00 0.01 0.05 0.14 0.32 0.63 1.03 1.34 1.33 1.19 1.03 0.86 0.75 0.69 0.73 0.85 0.92 0.84 0.67 0.54 0.50 0.48 0.47 0.46 0.45 0.44 0.42 0.40 0.40 0.43 0.41 0.35 0.30 0.32", "r²SCAN, half a hole": "0.00 0.00 0.00 0.00 0.00 0.00 0.00 0.00 0.02 0.06 0.15 0.27 0.41 0.67 0.88 0.90 1.00 1.15 1.06 0.89 0.81 0.88 1.03 1.15 1.12 0.92 0.78 0.71 0.68 0.63 0.61 0.59 0.54 0.51 0.50 0.51 0.52 0.48 0.39 0.38 0.39", "LAK, whole hole": "0.00 0.00 0.00 0.00 0.00 0.00 0.00 0.00 0.02 0.07 0.16 0.36 0.73 1.15 1.37 1.28 1.07 0.90 0.79 0.72 0.68 0.70 0.81 0.90 0.83 0.65 0.53 0.49 0.47 0.46 0.44 0.43 0.44 0.43 0.41 0.40 0.42 0.39 0.33 0.28 0.29"}, "peaks_in_eV_(and_Mb)": {"r²SCAN, whole hole": "535.2 (1.38), 539.5 (0.92)", "r²SCAN, half a hole": "536.5 (1.15), 539.7 (1.16)", "LAK, whole hole": "535.1 (1.37), 539.5 (0.90)"}, "edge_eV": {"r²SCAN, whole hole": 533.35, "r²SCAN, half a hole": 533.43, "LAK, whole hole": 533.28}, "mean_energy_eV": {"r²SCAN, whole hole": 539.16, "r²SCAN, half a hole": 539.84, "LAK, whole hole": 539.09}}, "change_from_the_perfect_film_eV": {"edge": {"r²SCAN, whole hole": 1.73, "r²SCAN, half a hole": 2.03, "LAK, whole hole": 1.77}, "mean energy": {"r²SCAN, whole hole": 0.62, "r²SCAN, half a hole": 1.08, "LAK, whole hole": 0.62}}, "run_times": ["r²SCAN ground state, with core levels and field gradients, in VASP, 2 runs (162 to 163 atoms): 525 to 599 s each on 16 vCPUs (AMD EPYC, Intel Xeon).", "r²SCAN single point with a core hole, and its absorption at that density, in VASP, 2 runs (162 to 163 atoms): 1,923 to 2,639 s each on 16 vCPUs (AMD EPYC, Intel Xeon).", "r²SCAN single point with half a core hole, and its absorption at that density, in VASP, 2 runs (162 to 163 atoms): 1,871 to 1,965 s each on 16 vCPUs (AMD EPYC, Intel Xeon).", "LAK single point with a core hole, and its absorption at that density, in VASP, 2 runs (162 to 163 atoms): 1,821 to 3,418 s each on 16 vCPUs (AMD EPYC).", "LAK ground state, with core levels and field gradients, in VASP, 2 runs (162 to 163 atoms): 670 to 936 s each on 16 vCPUs (AMD EPYC, Intel Xeon)."]}